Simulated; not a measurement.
{"title": "H₂O forming from OH and a neighbouring OH, on bare amorphous HfO₂ (after 2 HBr)", "sort": "an anion's removal by a neighbour's proton", "process": "chemical etching, by neutral molecules or atoms in a vacuum, with no ions, light or solvent", "equation": "*OH + *OH → *O + H₂O(g)", "notation": "A star marks an atom that is bound to the rest of the solid, a dot a dangling bond, and (g) one molecule or atom in the gas.", "surface": "bare amorphous HfO₂. The surface had already been through *Hf + *O + HBr(g) → *Hf–Br + *O–H. Then came *Hf + *O + HBr(g) → *Hf–Br + *O–H. Each earlier step gave the lowest such product that a search found, whatever its barrier.", "series": [{"series": "An anion takes a neighbour's proton and leaves (the earlier steps: 2 × HBr)", "what_changes": "the surface and its site", "here": "bare amorphous HfO₂; OH"}], "method": {"slab": "The slab was cut from a glass that the learned potential PET-MAD-S 1.6 quenched from the melt, and that r²SCAN+rVV10 relaxed to zero stress. Its lower part is held, and carries three split water molecules. That potential placed the water, and annealed the slab, and r²SCAN+rVV10 then chose among several forms. For this record DFT relaxed all but the 49 held atoms of the slab's 97 (Hf₂₈H₈O₅₉Br₂), in a periodic cell of 11.05 by 10.82 Å at 92° (1.19 nm²) that is 25 Å high.", "dft": "Plane-wave PAW DFT, with a cutoff of 540 eV (around which the plane waves fade out), the Γ point alone, Gaussian smearing of 0.01 eV and a dipole correction. Each gas is one molecule in a box, at the same cutoff. Structures were converged on r²SCAN+rVV10's own forces, to 0.03 eV/Å unless a doubt says otherwise, by our optimiser, in which a learned potential only chooses the next point. Each energy is then a single point with a search for lower electronic states, magnetic ones included. The values in HSE06-D3(BJ), rev-vdW-DF2, RPBE and ωB97M-V are such single points on r²SCAN+rVV10's structures, and not those methods' own minima or saddles. RPBE has no dispersion term, so can put a state that dispersion binds, as it does a large adsorbed molecule, far too high.", "search": "Paths were searched with the potential PET-MAD (PET-MAD-S 1.6, learned from r²SCAN without spin), with D3(BJ) added. From 2 choices of reacting atoms it relaxed 95 poses with the bonds half made, tried to climb from 2 of them to saddles, and drove the bonds from 10 other starts, and found 12 paths, repeats included. 4 of the lowest paths were then tried in DFT. The record gives the lowest, preferring those without side reactions. Each saddle has a negative curvature in DFT, and was followed down on both sides. A lower path, or another reaction altogether, may exist. Beside those counts, a second search from 22 new starts, with another learned potential, offered DFT two further paths. The lowest product was also sought by a second search, from new starts. DFT also relaxed another form of the surface before the step, which was built from another halogen's case.", "zero_point_terms": "They are harmonic, from the vibrations of 13 atoms at and around the reacting bonds, with all the others held.", "warnings": "The optimiser's points go through the program's interface for dynamics, which can warn of a trajectory's energy whenever the search jumps to an unrelated structure. A real change of electronic state at a given structure shows against its single point, and is then listed as a doubt."}, "known_errors": ["This sort of step hasn't been checked against measurements. Where 17 saddles from the same search were set against experiments, mostly for small molecules on silicon and metals, r²SCAN+rVV10's energy from the gas was off by 0.38 eV on average (70% of their mean size), and too low in 16.", "In a random 44 steps with a whole barrier, a harder search from another seed moved that by a mean 0.04 eV (3%), and lowered no highest saddle by over 0.05 eV, but in two it found only a barrier 0.3 or 0.5 eV (5 or 48%) higher. Of eight with a partial or stray path, it lowered one by 1.05 eV (75% of those barriers' mean). Of 11 with no barrier, it gave a saddle in one. ", "Energies are electronic ones, extrapolated to no smearing, with no zero-point, thermal or entropy terms and no spin–orbit coupling. They hold for this slab and coverage, and the slab's size wasn't varied for this case.", "A surface that earlier steps prepared may not be in its lowest form. "], "doubts": ["This is one patch of 1.2 nm² of one glass, whose sites differ from each other and from other patches'."], "reacting_bonds": {"mechanism_searched": "A proton moves from OH to OH, which leaves as H₂O.", "site_and_mechanism": "directly", "bonds_to_form": ["O82–H95"], "bonds_to_break": ["O83–H95"], "bonds_free_to_break_or_stay": ["O82–Hf64", "O82–Hf74"]}, "outcome": "One saddle was found on the path. The step's largest rise is from the surface before the step to the products apart. Once what leaves is taken away, Br96 moves by 3.3 Å and bonds to Hf74 and Hf64. No path with both motions was calculated, and one may rise higher.", "values": [{"quantity": "barrier", "definition": "The energy of the saddle less that of the surface before the step.", "eV": {"r²SCAN+rVV10": 1.31, "HSE06-D3(BJ)": 1.33, "rev-vdW-DF2": 1.22, "RPBE": 1.27, "ωB97M-V": 1.47}, "agreement": "The slab's 4 methods with dispersion span 0.25 eV, or 19% of r²SCAN+rVV10's value.", "zero_point_term_to_add_eV": {"r²SCAN+rVV10": -0.12}}, {"quantity": "reverse barrier", "definition": "The energy of the saddle less that of the path's end.", "eV": {"r²SCAN+rVV10": 0.73, "HSE06-D3(BJ)": 0.74, "rev-vdW-DF2": 0.74, "RPBE": 0.85, "ωB97M-V": 0.84}, "agreement": "The slab's 4 methods with dispersion span 0.11 eV, or 15% of r²SCAN+rVV10's value.", "zero_point_term_to_add_eV": {"r²SCAN+rVV10": -0.11}}, {"quantity": "largest rise"}, {"quantity": "reaction energy"}, {"quantity": "reaction energy before anything leaves"}, {"quantity": "desorption energy of what leaves", "definition": "The energy of the products apart less that of the path's end. It includes the surface's relaxation afterwards, and no barrier to it was searched for.", "eV": {"r²SCAN+rVV10": 1.19, "HSE06-D3(BJ)": 1.12, "rev-vdW-DF2": 1.09, "RPBE": 0.7, "ωB97M-V": 1.15}, "agreement": "The slab's 4 methods with dispersion agree on the sign, and span 0.10 eV, or 8% of r²SCAN+rVV10's value. RPBE, without dispersion, has the same sign as r²SCAN+rVV10.", "zero_point_term_to_add_eV": {"r²SCAN+rVV10": -0.1}}, {"quantity": "reaction energy, from a lower form of the surface"}], "rate_constants": {"about": "log₁₀ of rates in s⁻¹ over one saddle at one site, by harmonic transition-state theory. Each takes its method's energies, and r²SCAN+rVV10's quantum vibrations of the atoms that the zero-point terms cover, with those under 50 cm⁻¹ raised to that. The spread is that of the methods with dispersion. It isn't the whole error, since tunnelling, other paths, anharmonic motion and the other atoms' entropy are left out. None is given where a barrier is too low for the theory, or from a molecule that the method binds by under 3kT. They haven't been checked against measurements, and aren't rates of growth or etching.", "tables": [{"of": "From the surface before the step over the saddle. The products lie above this saddle, so the whole step can be far slower.", "rates": [{"celsius": 25, "log10_per_second": {"r²SCAN+rVV10": -7.3, "HSE06-D3(BJ)": -7.6, "rev-vdW-DF2": -5.8, "RPBE": -6.6, "ωB97M-V": -10.1}, "spread_in_decades": 4.3}, {"celsius": 250, "log10_per_second": {"r²SCAN+rVV10": 1.4, "HSE06-D3(BJ)": 1.2, "rev-vdW-DF2": 2.3, "RPBE": 1.8, "ωB97M-V": -0.2}, "spread_in_decades": 2.5}, {"celsius": 600, "log10_per_second": {"r²SCAN+rVV10": 6.0, "HSE06-D3(BJ)": 5.9, "rev-vdW-DF2": 6.6, "RPBE": 6.3, "ωB97M-V": 5.1}, "spread_in_decades": 1.5}]}, {"of": "Backwards from the path's end over the saddle.", "rates": [{"celsius": 25, "log10_per_second": {"r²SCAN+rVV10": 2.2, "HSE06-D3(BJ)": 1.9, "rev-vdW-DF2": 2.0, "RPBE": 0.1, "ωB97M-V": 0.3}, "spread_in_decades": 1.9}, {"celsius": 250, "log10_per_second": {"r²SCAN+rVV10": 6.8, "HSE06-D3(BJ)": 6.7, "rev-vdW-DF2": 6.7, "RPBE": 5.6, "ωB97M-V": 5.7}, "spread_in_decades": 1.1}, {"celsius": 600, "log10_per_second": {"r²SCAN+rVV10": 9.3, "HSE06-D3(BJ)": 9.2, "rev-vdW-DF2": 9.2, "RPBE": 8.6, "ωB97M-V": 8.6}, "spread_in_decades": 0.7}]}]}, "notes": ["A separate search over sites and conformers found no product of this equation alone that lies more than 0.05 eV below this path's."], "states": {"about": "All of these are r²SCAN+rVV10's, unless a key names another method. An atom's number is its place in the cell, and a bonded neighbour is any atom within about 1.3 times the sum of the covalent radii, which at a saddle can be a mere contact. Energies count from the surface before the step, with any arriving gas far away. An imaginary wavenumber is from DFT's curvature along a direction that the optimiser's model gave, so its size is a lower limit. Stiff vibrations are the harmonic ones above 1300 cm⁻¹, of the atoms around the reacting bonds alone. A slab's gap and edges are those of the whole thin slab at its k-points, surface states and underside included, so they aren't the material's own. Where a molecule has no bound empty level, its LUMO is a state of its box. The dipole is the whole cell's, and is positive where its positive end is on top.", "in_order": [{"state": "the surface before the step", "is": "a minimum", "energy_eV": 0.0, "lengths_Å": {"O82–H95": 2.87, "O83–H95": 0.97, "O82–Hf64": 2.19, "O82–Hf74": 2.16}, "stiff_vibrations_per_cm": [3630, 3728], "bonded_neighbours_Å": {"Hf64": "O58 2.06, O75 2.10, O57 2.15, O68 2.16, O82 2.19, O46 2.20, O83 2.35", "Hf74": "O72 1.97, O77 1.98, O58 2.08, O66 2.10, O82 2.16, O51 2.54", "O82": "H97 0.97, Hf74 2.16, Hf64 2.19", "O83": "H95 0.97, Hf69 2.23, Hf64 2.35, Hf84 2.39", "H95": "O83 0.97"}, "bader_charges_e": {"Hf64": 2.75, "Hf74": 2.68, "O82": -1.31, "O83": -1.33, "H95": 0.61}, "gap_eV": {"r²SCAN+rVV10": 4.02, "HSE06-D3(BJ)": 4.91}, "band_edges_from_the_vacuum_eV": {"r²SCAN+rVV10": {"highest_filled": -7.26, "lowest_empty": -3.24}, "HSE06-D3(BJ)": {"highest_filled": -7.78, "lowest_empty": -2.87}}, "dipole_e_Å": -0.72}, {"state": "the path's start", "is": "a minimum", "energy_eV": 0.0, "lengths_Å": {"O82–H95": 2.87, "O83–H95": 0.97, "O82–Hf64": 2.19, "O82–Hf74": 2.16}}, {"state": "the saddle", "is": "a saddle", "energy_eV": 1.31, "lengths_Å": {"O82–H95": 1.23, "O83–H95": 1.24, "O82–Hf64": 2.16, "O82–Hf74": 3.16}, "angles_deg": {"O83–H95–O82": 148, "Hf64–O82–H95": 78, "Hf74–O82–H95": 161}, "imaginary_wavenumber_per_cm": 1089, "stiff_vibrations_per_cm": [1379, 1654, 3503], "bonded_neighbours_Å": {"Hf64": "O58 2.07, O57 2.09, O75 2.12, O68 2.14, O82 2.16, O46 2.19, O83 2.34, H95 2.25", "Hf74": "O72 1.96, O66 1.97, O77 1.98, O58 2.07, O51 2.39", "O82": "H97 0.98, H95 1.23, Hf64 2.16", "O83": "H95 1.24, Hf69 2.13, Hf84 2.25, Hf64 2.34", "H95": "O82 1.23, O83 1.24, Hf64 2.25"}, "bader_charges_e": {"Hf64": 2.73, "Hf74": 2.64, "O82": -1.28, "O83": -1.35, "H95": 0.63}, "gap_eV": {"r²SCAN+rVV10": 4.05, "HSE06-D3(BJ)": 4.95}, "dipole_e_Å": -0.8}, {"state": "the path's end", "is": "a minimum", "energy_eV": 0.58, "lengths_Å": {"O82–H95": 0.99, "O83–H95": 2.86, "O82–Hf64": 2.45, "O82–Hf74": 2.47}, "stiff_vibrations_per_cm": [1558, 3154, 3258], "bonded_neighbours_Å": {"Hf64": "O57 2.08, O58 2.10, O75 2.11, O83 2.17, O68 2.17, O46 2.19, O82 2.45", "Hf74": "O72 1.96, O77 1.97, O66 1.99, O58 2.07, O51 2.46, O82 2.47", "O82": "H95 0.99, H97 1.00, Hf64 2.45, Hf74 2.47", "O83": "Hf69 2.07, Hf64 2.17, Hf84 2.17", "H95": "O82 0.99"}, "bader_charges_e": {"Hf64": 2.72, "Hf74": 2.65, "O82": -1.29, "O83": -1.34, "H95": 0.63}, "gap_eV": {"r²SCAN+rVV10": 4.19, "HSE06-D3(BJ)": 5.12}, "dipole_e_Å": -0.64}, {"state": "the surface after the step", "is": "a minimum", "bonded_neighbours_Å": {"Hf64": "O57 2.08, O58 2.11, O68 2.15, O83 2.18, O75 2.24, O46 2.25, Br96 2.80", "Hf74": "O77 1.99, O72 2.00, O58 2.05, O66 2.06, O51 2.43, Br96 2.70", "O83": "Hf69 2.06, Hf84 2.15, Hf64 2.18"}, "bader_charges_e": {"Hf64": 2.69, "Hf74": 2.63, "O83": -1.33}, "gap_eV": {"r²SCAN+rVV10": 4.08, "HSE06-D3(BJ)": 4.98}, "band_edges_from_the_vacuum_eV": {"r²SCAN+rVV10": {"highest_filled": -7.3, "lowest_empty": -3.22}, "HSE06-D3(BJ)": {"highest_filled": -7.81, "lowest_empty": -2.83}}, "dipole_e_Å": -0.71, "other_bonds_since_the_reactants": "Hf64–Br96 and Hf74–Br96 formed, and Hf79–Br96 parted"}, {"state": "the leaving gas", "is": "a molecule of H₂O", "lengths_Å": {"O82–H95": 0.96}, "stiff_vibrations_per_cm": [1642, 3811, 3913], "bonded_neighbours_Å": {"O82": "H95 0.96, H97 0.96", "H95": "O82 0.96"}, "bader_charges_e": {"O82": -1.13, "H95": 0.57}, "homo_lumo_gap_eV": {"r²SCAN+rVV10": 7.22, "HSE06-D3(BJ)": 7.97}}]}, "structures": {"about": "Positions in Å of the reacting groups and the atoms that hold them, with the vacuum along +z. The minima and saddles are r²SCAN+rVV10's. The slab is periodic in its plane, so two bonded atoms may be printed a cell apart.", "the path's start": "O46 2.81 10.23 12.55; O51 3.49 13.68 14.72; O57 0.46 9.84 13.71; O58 4.21 11.02 14.54; Hf64 2.34 10.17 14.70; O66 6.03 13.31 15.14; O68 3.01 8.16 14.24; Hf69 -0.88 8.54 14.71; O72 4.52 13.78 17.21; Hf74 4.73 12.08 16.25; O75 1.26 11.95 14.93; O77 6.35 11.02 16.67; O82 3.03 10.82 16.67; O83 0.99 8.70 15.92; Hf84 2.19 6.70 15.42; H95 1.02 8.79 16.88; H97 2.37 11.20 17.27", "the saddle": "O46 2.83 10.22 12.52; O51 3.54 13.69 14.74; O57 0.45 9.84 13.69; O58 4.13 11.05 14.63; Hf64 2.29 10.10 14.65; O66 6.07 13.41 15.17; O68 3.03 8.15 14.22; Hf69 -0.79 8.53 14.79; O72 4.54 13.90 17.20; Hf74 4.82 12.26 16.16; O75 1.28 11.95 14.90; O77 6.36 11.12 16.64; O82 2.45 10.27 16.79; O83 1.02 8.60 15.91; Hf84 2.16 6.72 15.44; H95 1.63 9.37 16.67; H97 2.00 11.04 17.20", "the path's end": "O46 2.80 10.21 12.56; O51 3.52 13.70 14.71; O57 0.44 9.89 13.68; O58 4.13 11.01 14.61; Hf64 2.25 10.09 14.67; O66 6.06 13.35 15.14; O68 3.06 8.13 14.21; Hf69 -0.77 8.55 14.79; O72 4.52 13.84 17.19; Hf74 4.81 12.19 16.17; O75 1.31 11.95 14.97; O77 6.35 11.07 16.65; O82 2.95 10.75 16.93; O83 1.04 8.68 15.79; Hf84 2.13 6.83 15.47; H95 3.03 9.91 17.44; H97 2.25 11.33 17.34"}, "run_times": ["search for the lowest product with the learned potential PET-MAD and D3(BJ), 3 runs (95 to 97 atoms): 337 to 414 s each on 16 vCPUs (AMD EPYC).", "r²SCAN+rVV10 relaxation, with the learned potential PET-MAD choosing the steps, 13 runs (93 to 97 atoms): 59 to 252 s each on 16 vCPUs (AMD EPYC, AMD EPYC 9755, Intel Xeon, Intel Xeon 6975P-C).", "r²SCAN+rVV10 single point, with a search for lower electronic states, 18 runs (93 to 97 atoms): 77 to 835 s each on 16 vCPUs (AMD EPYC, AMD EPYC 9755, Intel Xeon, Intel Xeon 6975P-C).", "r²SCAN+rVV10 relaxation of a molecule in the DFT code, with the learned potential PET-MAD choosing the steps, 2 runs (2 to 3 atoms): 13 to 38 s each on 8 vCPUs (AMD EPYC, Intel Xeon).", "r²SCAN+rVV10 single point of a molecule in the DFT code, with a search for lower electronic states, 2 runs (2 to 3 atoms): 16 to 34 s each on 8 vCPUs (AMD EPYC, AMD EPYC 9755).", "relaxations with the learned potential PET-MAD and D3(BJ), 2 runs (94 to 97 atoms): 48 to 187 s each on 8 vCPUs (Intel Xeon).", "search for the step's paths with the learned potential PET-MAD and D3(BJ) (97 atoms): 855 s on 16 vCPUs (AMD EPYC).", "starts for a second search with the learned potential PET-MAD and D3(BJ) (97 atoms): 328 s on 8 vCPUs (AMD EPYC).", "searches for saddles and their ends with a learned potential, and not DFT (97 atoms): 15 s on one shared H100.", "single points on a second search's paths with the learned potential PET-MAD and D3(BJ) (97 atoms): 100 s on 4 vCPUs (Intel Xeon).", "r²SCAN+rVV10 search for saddles and their ends in the DFT code, with the learned potential PET-MAD choosing the steps (97 atoms): 563 s on 16 vCPUs (AMD EPYC).", "first guesses at the step's saddles with the learned potential PET-MAD and D3(BJ) (97 atoms): 473 s on 16 vCPUs (AMD EPYC).", "relaxations with a learned potential, and not DFT (94 atoms): 8 s on one shared H100.", "checks of the proposed structures with the learned potential PET-MAD and D3(BJ) (97 atoms): 35 s on 8 vCPUs (Intel Xeon).", "rev-vdW-DF2 single point of a molecule in the DFT code, with a search for lower electronic states (3 atoms): 26 s on 8 vCPUs (Intel Xeon).", "RPBE single point of a molecule in the DFT code, with a search for lower electronic states (3 atoms): 18 s on 8 vCPUs (Intel Xeon).", "HSE06-D3(BJ) single point of a molecule in the DFT code, with a search for lower electronic states (3 atoms): 29 s on 8 vCPUs (Intel Xeon).", "ωB97M-V single point of a molecule in the DFT code, with a search for lower electronic states (3 atoms): 280 s on 8 vCPUs (Intel Xeon).", "rev-vdW-DF2 single point, with a search for lower electronic states, 2 runs (97 atoms): 39 to 94 s each on 16 vCPUs (AMD EPYC, AMD EPYC 9755).", "RPBE single point, with a search for lower electronic states, 2 runs (97 atoms): 32 to 55 s each on 16 vCPUs (AMD EPYC, AMD EPYC 9755).", "HSE06-D3(BJ) single point, with a search for lower electronic states (97 atoms): 678 s on 16 vCPUs (Intel Xeon).", "ωB97M-V single point, with a search for lower electronic states (97 atoms): 1,693 s on 16 vCPUs (Intel Xeon).", "rev-vdW-DF2 single points on 3 structures in the DFT code, with a search for lower electronic states (97 atoms): 142 s on 16 vCPUs (AMD EPYC).", "RPBE single points on 3 structures in the DFT code, with a search for lower electronic states (97 atoms): 123 s on 16 vCPUs (AMD EPYC).", "HSE06-D3(BJ) single points on 3 structures in the DFT code, with a search for lower electronic states (97 atoms): 2,248 s on 16 vCPUs (Intel Xeon).", "ωB97M-V single points on 3 structures in the DFT code, with a search for lower electronic states (97 atoms): 4,356 s on 16 vCPUs (AMD EPYC).", "r²SCAN+rVV10 force constants by finite differences in the DFT code, 4 runs (94 to 97 atoms): 516 to 2,008 s each on 16 vCPUs (AMD EPYC, Intel Xeon).", "r²SCAN+rVV10 force constants by finite differences in the DFT code (3 atoms): 83 s on 8 vCPUs (Intel Xeon).", "HSE06-D3(BJ) single point, with a search for lower electronic states (97 atoms): 18 s on one H100.", "ωB97M-V single point, with a search for lower electronic states (97 atoms): 41 s on one H100."]}